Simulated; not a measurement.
{"formula": "ScCr2Al4", "space_group": "I4/mmm", "property": "magnetic ordering temperature, exchange couplings and magnons", "method": {"name": "r²SCAN linear response, with a classical Monte Carlo", "program": "The DFT code and UppASD 6.0.2"}, "notes": ["The spins are turned slightly, with all the electrons free to relax, and the energy is mapped on E = −Σ J e·e over pairs of unit vectors, so a positive J favours parallel spins.", "The response is on a k-mesh of 432 points, with 152 empty bands and a smearing of 0.1 eV.", "The Curie–Weiss temperature is much rougher than an ordering temperature, and can have the wrong sign where couplings compete.", "A coupling's neighbours are the number of such pairs that an atom of its first site has, on average.", "The remaining notes are on the crystal's structure and ground state.", "r²SCAN puts the magnetic metals Cr, Fe and Co too low in energy beside many of their compounds, so one that has been made can seem unstable, most of all where that element is among its competing phases.", "r²SCAN can give a metal moments that are too large, or that the real one lacks, and can choose the wrong order."], "structure": {"cell": {"a": 6.64, "c": 5.097}, "sites": [["Sc", "2a", 0, 0, 0], ["Cr", "4d", 0, 0.5, 0.25], ["Al", "8h", 0.3038, 0.3038, 0]], "relaxed_in": "r²SCAN", "starting_structure": "a calculated one from the Alexandria database"}, "values": {"curie_temperature_K": 1010, "mean_field_temperature_K": 1840, "curie_weiss_temperature_K": -992, "model_keeps_the_order": true, "magnon_bandwidth_meV": 439, "mean_spins_within_spheres_μB": {"Cr": 2.82}, "chief_couplings": [{"pair": "Cr–Cr", "distance_Å": 2.55, "neighbours": 2, "spins": "opposed", "J_meV": -180.5}, {"pair": "Cr–Cr", "distance_Å": 4.7, "neighbours": 2, "spins": "parallel", "J_meV": 12.5}, {"pair": "Cr–Cr", "distance_Å": 4.7, "neighbours": 2, "spins": "parallel", "J_meV": 7.2}, {"pair": "Cr–Cr", "distance_Å": 5.1, "neighbours": 2, "spins": "parallel", "J_meV": 13.7}, {"pair": "Cr–Cr", "distance_Å": 6.64, "neighbours": 4, "spins": "parallel", "J_meV": 2.9}, {"pair": "Cr–Cr", "distance_Å": 7.11, "neighbours": 4, "spins": "opposed", "J_meV": 4.3}, {"pair": "Cr–Cr", "distance_Å": 7.11, "neighbours": 4, "spins": "opposed", "J_meV": -4.1}, {"pair": "Cr–Cr", "distance_Å": 8.37, "neighbours": 8, "spins": "parallel", "J_meV": 5.2}]}, "ground_state": {"method": "r²SCAN", "program": "dft", "energy_above_hull_meV_per_atom": 65, "magnetic_order": "ferrimagnetic"}, "notes_on_the_results": {"notes": ["In this calculation it is a metal.", "All of one atom's couplings add up to: Cr +475 meV. In such a sum each counts as positive where it favours this order. The model fades them out between 7 and 14 Å, and each sum is of the faded ones, though the chief couplings are given whole. In the model, parallel spins lie 366 meV per spin above this order, with the structure held.", "In the model this order is stable against every small turn, so no spiral, canting or other order lies lower.", "The magnons are from linear spin-wave theory without anisotropy, and no stiffness is given for the long waves, since it would rest on the net moment, and these spins don't add up to the crystal's. The higher magnons would be broadened by the electrons' spin flips."]}, "run_times": {"this_property": ["r²SCAN single point (14 atoms, 72 k-points, spin-polarised, light settings): 21 s on 4 vCPUs (Intel Xeon).", "r²SCAN single point with exchange couplings (14 atoms, 432 k-points, spin-polarised): 14 min on 16 vCPUs (AMD EPYC).", "UppASD, classical Heisenberg Monte Carlo temperature scan with the model's ground state and spin waves (4 spins and 388 couplings per cell, supercells of some thousands of spins): 36 s on 16 vCPUs (AMD EPYC).", "Together these used 4.0 vCPU-hours."]}}